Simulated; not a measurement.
{"formula": "C7H10F6O4", "space_group": "C2/c", "property": "orbital make-up of the electronic states", "method": {"name": "r²SCAN+rVV10, with Löwdin's projections of the states", "program": "our DFT code", "known_error": "In our tests on 61 crystals, our DFT code and VASP agreed within 0.05 eV on a centre and 1 point on a share nine times in ten, but another choice of orbitals often changes a share by 10 to 60% of itself, and typically moves a centre by 0.1 eV, or by 0.3 for an early metal's d and 0.7 for a metal's p."}, "notes": ["Our DFT code projects the states on free atoms' orbitals, made orthogonal by Löwdin's method, and our own script averages over energy, so counts and shares are approximate.", "A shell's centre is the mean energy of the middle 80% of its filled states, over all its element's atoms, and its marks are the means around their 10% and 90% points. Its count includes its share of the bonds, so a formally empty shell has one too.", "Energies are from the valence-band top, and states are counted down to −12 eV. A shell may have gaps between its marks, so its centre is a mean and needn't be a level. Weight in a distant band can pull a mark far out, and the centre too.", "The shares of the highest filled and the lowest empty state are means over any states that are degenerate with them. Those within 0.3 eV can differ, since a flatter band nearby can outweigh that state.", "The rest of the states lies in shells that aren't named, such as most elements' outer s, or in no orbital, as between the atoms.", "The remaining notes are on the crystal's structure and ground state.", "In a crystal of molecules, the gap in r²SCAN+rVV10 was typically 35 to 45% narrower than by G₀W₀ in our tests."], "caution": "Some of these results are doubtful; see the notes after them.", "values": {"filled_shells": {"C 2p": {"electrons_per_atom": 2.3, "centre_eV": -5.11, "lower_mark_eV": -9.3, "upper_mark_eV": -1.7}, "H 1s": {"electrons_per_atom": 0.7, "centre_eV": -4.98, "lower_mark_eV": -10.8, "upper_mark_eV": -1.1}, "O 2p": {"electrons_per_atom": 4.6, "centre_eV": -3.16, "lower_mark_eV": -8.1, "upper_mark_eV": -0.3}, "F 2p": {"electrons_per_atom": 5.3, "centre_eV": -5.2, "lower_mark_eV": -9.0, "upper_mark_eV": -3.3}}, "shares_within_0.3_eV_of_the_valence_band_top_percent": {"O 2p": 72, "H 1s": 11, "C 2p": 11, "F 2p": 3, "the rest": 3}, "shares_within_0.3_eV_of_the_conduction_band_bottom_percent": {"H 1s": 35, "C 2p": 25, "O 2p": 3, "F 2p": 3, "the rest": 34}, "shares_of_the_highest_filled_state_percent": {"O 2p": 63, "C 2p": 15, "H 1s": 11, "F 2p": 7, "the rest": 4}, "shares_of_the_lowest_empty_state_percent": {"H 1s": 42, "C 2p": 17, "O 2p": 2, "F 2p": 1, "the rest": 38}}, "structure": {"cell": {"a": 17.47, "b": 6.522, "c": 9.025, "beta": 107.18}, "sites": [["C", "4e", 0, 0.0767, 0.25], ["C", "8f", 0.0667, 0.209, 0.2207], ["C", "8f", 0.138, 0.0709, 0.2163], ["C", "8f", 0.1542, 0.5138, 0.85], ["H", "8f", 0.0106, 0.3558, 0.4361], ["H", "8f", 0.0247, -0.0207, 0.3511], ["H", "8f", 0.1478, 0.4521, 0.7348], ["H", "8f", 0.1493, 0.3914, 0.9282], ["H", "8f", 0.2119, 0.4097, 0.3946], ["O", "8f", 0.0439, 0.3072, 0.0771], ["O", "8f", 0.0903, 0.3462, 0.3465], ["F", "8f", 0.1134, 0.0892, 0.6204], ["F", "8f", 0.1757, -0.0041, 0.3572], ["F", "8f", 0.1922, 0.174, 0.1665]], "relaxed_in": "r²SCAN+rVV10", "starting_structure": "a measured one from the Crystallography Open Database"}, "ground_state": {"method": "r²SCAN+rVV10", "program": "our DFT code", "energy_above_hull_meV_per_atom": 259, "magnetic_order": "none"}, "notes_on_the_results": {"notes": ["What a shell has below the lowest energy that is counted, as in the 2s bands of N, O and F, is left out, so its count can be short. That limit may run through a band here, so the marks and centres of H 1s may depend on it.", "The remaining notes are on the crystal's structure and ground state.", "Its volume ends 7% smaller than in the measured structure from which it began. The calculation leaves out thermal and zero-point expansion."]}, "run_times": {"this_property": ["Our DFT code, r²SCAN+rVV10 single point with density of states (54 atoms, 48 k-points, 567-point k-mesh for the density of states): 2.2 min on 16 vCPUs (Intel Xeon)."]}}